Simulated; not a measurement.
{"material": "amorphous SiO₂/largely crystalline HfO₂ with an oxide layer of 50% In and 50% Sn", "family": "dipole layers between amorphous silica and largely crystalline hafnia", "design": {"dopant": "Sn", "codopant": "In", "share": 50}, "added_cations_1e14_per_cm2": {"In": 3.63, "Sn": 3.63}, "method": "Learned potentials made this structure. NEP89 quenched the two films, and PET-MAD relaxed them, and then, with every mass set to 25 u, melted the middle of the stack at 5000 K, held it at 3200 K for 4.5 ps, cooled it to 1400 K in 9 ps and then to 100 K, and relaxed it. r²SCAN at 500 eV (PAW, Γ point, dipole correction) then relaxed it for up to 12 steps, towards 0.12 eV/Å. Atoms tagged 0 stayed where the potentials put them, and those tagged 2 moved as one body. The undoped stacks' and crystalline oxides' values were calculated beforehand in the DFT code, with the same PAW files. A threshold shift is the vacuum step of a blank, which is the same stack with a layer of HfO₂, less this stack's.", "check_against_measurements": "This method missed its check: for six elements, differences between mean shifts were 0.32 V off, where 0.25 was allowed and predicting no change gives 0.44. That supports a large change's direction, and not its size. The other quantities are unchecked. No measured shift was compared for In. No measured shift was compared for Sn.", "limits": "There is no silicon channel, gate metal or fixed charge, and the layer was put at the interface by hand. The potentials have no explicit long-range electrostatics. PET-MAD's energies favour large dipoles more than r²SCAN's do, so it probably exaggerates differences between layers. The slab's free faces can set its gap. The melt's height is fixed by an assumed volume for each oxide, which the added thickness mostly repeats.", "note": "This is one small glass. Its step scatters from glass to glass by 0.6 to 1.2 V, depending on the layer, so only the mean of many is a prediction. A state's shares are as the DFT code divides it among the atoms, and another division would give other shares.", "zero_of_the_shifts": "The blank only adds HfO₂ to HfO₂, which should shift nothing, yet its vacuum step lies 0.26 ± 0.05 V from that of the stack with no layer, for an unknown cause. So the zero of these shifts is unsure by about that much, and those from the blank were mostly more negative than the measured ones. This layer's mean shift is negative from the blank and positive from the stack with no layer, so the calculation doesn't show which way it moves a threshold.", "threshold_shift_of_all_cells_V": {"mean": -0.106, "standard_error": 0.069, "cells": 125, "mean_from_the_stack_with_no_layer": 0.149}, "r2SCAN": {"vacuum_step_hafnia_less_silica_eV": -1.339, "slab_gap_eV": 2.809, "highest_filled_state_shares": {"O": 0.96, "Si": 0.0, "Hf": 0.04, "Sn": 0.0, "In": 0.0}, "lowest_empty_state_shares": {"O": 0.57, "Si": 0.02, "Hf": 0.05, "Sn": 0.17, "In": 0.19}, "threshold_shift_V": -0.123, "largest_force_left_eV_per_angstrom": 0.163, "dopants": {"In": {"effective_coordination_number": 4.83, "oxygen_bond_angstrom": 2.155, "share_of_its_oxygens_on_Si": 0.33, "share_of_its_oxygens_on_Hf": 0.56}, "Sn": {"effective_coordination_number": 4.51, "oxygen_bond_angstrom": 2.005, "share_of_its_oxygens_on_Si": 0.18, "share_of_its_oxygens_on_Hf": 0.65}}, "Si_O_Si_bridges": 43, "oxygens_on_one_Si": 10, "O_O_bonds": 0}, "structure_from_the_learned_potentials": {"cell_angstrom": [10.5, 10.5, 29.0], "elements": "O Si O O O O O O O O O O O Si Si Si O O Si Si O O O O Si Si O Si Si O Si O Si O O O O Si O Si Si O O O Si O O O O O Si O O O O O O O Si O Si O Si O O Si Si Si Si O O O Hf O O Hf Hf O O O O O O O O O O O O Hf O O O Hf O Hf O O O O O O Hf O Hf O O Hf Hf Hf O O Hf O O O Hf Hf O O O O Hf O Hf Hf O Hf O Hf O Hf O O Hf Hf O O O Hf O O O Hf O O O O Sn O O O In O O O O Sn O Sn In Sn O In O In", "tags": "0110011100010000110011011111000110010011100000101001011000011110001100111112112222211121222111121121222111221121222211221121212211222112221112121111111111111111111111", "positions_angstrom": [[9.02, 7.674, 5.963], [8.555, 7.247, 11.92], [3.022, 7.199, 10.798], [6.569, 7.898, 8.573], [5.704, 0.952, 7.614], [2.611, 10.33, 14.479], [9.606, 4.178, 9.972], [4.494, 0.278, 11.076], [7.184, 9.766, 6.025], [5.627, 4.313, 5.397], [6.888, 3.154, 7.281], [2.273, 1.415, 12.324], [9.786, 10.264, 5.922], [10.114, 6.482, 6.301], [3.222, 9.884, 6.243], [6.782, 3.162, 5.653], [0.511, 7.958, 10.147], [3.731, 8.11, 13.189], [4.653, 4.762, 6.662], [9.652, 3.538, 5.937], [5.654, 6.044, 10.252], [9.608, 6.033, 11.816], [3.261, 10.345, 7.795], [5.968, 2.746, 9.619], [5.966, 5.632, 11.769], [1.749, 6.944, 9.794], [2.015, 9.867, 10.078], [0.782, 9.348, 10.996], [9.175, 4.836, 8.559], [6.327, 1.685, 5.163], [5.993, 0.391, 6.09], [6.906, 10.11, 9.998], [3.213, 8.848, 14.54], [0.166, 2.249, 5.796], [3.303, 5.57, 6.238], [0.441, 3.806, 12.245], [5.41, 5.811, 7.628], [2.508, 6.942, 6.655], [8.489, 2.427, 14.231], [5.858, 2.797, 11.214], [7.683, 8.871, 9.289], [2.224, 7.022, 8.247], [3.272, 8.268, 6.162], [9.987, 6.098, 7.893], [8.67, 9.215, 6.453], [1.891, 0.118, 5.622], [8.354, 7.996, 10.504], [4.352, 3.371, 7.499], [6.628, 1.511, 11.846], [10.084, 5.055, 5.49], [0.534, 0.724, 6.325], [1.245, 5.467, 10.232], [1.067, 7.062, 5.943], [1.916, 8.028, 15.114], [6.536, 4.119, 11.851], [8.748, 9.251, 8.075], [8.274, 3.358, 5.081], [9.363, 3.619, 7.52], [5.638, 2.512, 8.088], [4.281, 2.813, 11.557], [6.08, 10.5, 11.367], [4.591, 5.84, 12.561], [0.012, 4.889, 11.101], [4.597, 10.316, 5.523], [0.81, 0.624, 7.954], [6.348, 6.304, 8.828], [3.373, 1.491, 11.17], [3.271, 6.788, 12.341], [2.168, 0.381, 8.844], [7.698, 5.417, 8.823], [6.351, 9.402, 12.468], [2.744, 1.694, 9.653], [0.098, 8.809, 14.133], [1.113, 1.458, 16.674], [7.161, 8.719, 20.339], [1.985, 0.717, 23.486], [1.83, 9.623, 19.643], [9.218, 2.424, 17.728], [3.734, 7.116, 23.918], [3.734, 9.923, 23.858], [7.232, 9.925, 23.866], [7.236, 1.866, 23.916], [3.734, 4.674, 23.864], [7.01, 3.616, 20.007], [5.848, 6.491, 18.664], [3.763, 3.553, 20.258], [8.974, 4.72, 21.91], [7.266, 9.579, 15.684], [8.983, 7.442, 22.102], [8.983, 0.72, 23.488], [5.483, 9.968, 21.905], [5.121, 3.851, 17.956], [2.122, 3.51, 18.168], [5.742, 10.01, 19.828], [0.275, 8.538, 20.323], [1.984, 5.968, 23.49], [4.614, 8.908, 15.369], [8.745, 8.294, 18.264], [8.973, 9.969, 21.904], [0.716, 5.338, 15.606], [7.232, 4.676, 23.872], [5.483, 4.72, 21.909], [5.485, 0.718, 23.49], [2.406, 1.035, 19.289], [5.387, 4.913, 19.753], [3.848, 8.927, 20.127], [3.734, 1.864, 23.916], [0.235, 3.304, 22.39], [2.57, 1.63, 15.254], [1.874, 4.846, 19.709], [1.982, 4.716, 21.908], [0.036, 0.242, 19.166], [3.736, 8.554, 22.387], [1.985, 2.189, 22.099], [5.484, 7.441, 22.105], [1.982, 9.964, 21.903], [5.543, 0.051, 16.288], [0.58, 2.098, 18.618], [0.232, 9.924, 23.856], [0.235, 7.116, 23.916], [10.158, 0.178, 14.321], [5.336, 9.284, 17.977], [0.235, 8.553, 22.386], [3.865, 1.292, 16.797], [7.234, 3.309, 22.393], [9.025, 9.468, 19.767], [7.236, 7.118, 23.919], [3.735, 3.305, 22.39], [0.438, 3.377, 20.179], [7.309, 2.27, 18.547], [0.236, 1.865, 23.915], [8.983, 5.97, 23.493], [5.486, 2.192, 22.104], [8.939, 8.145, 13.206], [4.156, 7.525, 18.41], [5.485, 5.969, 23.494], [8.984, 2.193, 22.102], [0.233, 4.674, 23.861], [6.024, 4.3, 14.886], [3.762, 2.332, 18.566], [5.424, 1.374, 19.162], [1.984, 7.438, 22.101], [7.711, 0.524, 19.364], [7.234, 8.558, 22.39], [5.213, 1.098, 14.538], [6.762, 1.735, 16.643], [3.11, 3.631, 14.965], [0.819, 2.54, 14.387], [8.132, 7.936, 16.515], [6.91, 6.851, 15.472], [2.202, 8.442, 18.03], [7.082, 6.636, 12.413], [6.364, 8.243, 14.058], [1.182, 8.83, 12.484], [3.454, 6.393, 16.823], [0.906, 6.021, 18.506], [10.201, 0.046, 11.197], [1.318, 6.871, 16.759], [10.056, 7.876, 15.929], [1.446, 4.444, 14.039], [0.219, 1.507, 12.58], [6.604, 2.486, 14.664], [3.56, 6.08, 19.729], [4.521, 4.784, 16.107], [2.03, 6.004, 12.988], [9.74, 1.771, 15.703]]}, "structure_after_r2SCAN": {"cell_angstrom": [10.5, 10.5, 29.0], "elements": "O Si O O O O O O O O O O O Si Si Si O O Si Si O O O O Si Si O Si Si O Si O Si O O O O Si O Si Si O O O Si O O O O O Si O O O O O O O Si O Si O Si O O Si Si Si Si O O O Hf O O Hf Hf O O O O O O O O O O O O Hf O O O Hf O Hf O O O O O O Hf O Hf O O Hf Hf Hf O O Hf O O O Hf Hf O O O O Hf O Hf Hf O Hf O Hf O Hf O O Hf Hf O O O Hf O O O Hf O O O O Sn O O O In O O O O Sn O Sn In Sn O In O In", "tags": "0110011100010000110011011111000110010011100000101001011000011110001100111112112222211121222111121121222111221121222211221121212211222112221112121111111111111111111111", "positions_angstrom": [[9.02, 7.674, 5.963], [8.573, 7.222, 11.878], [3.069, 7.153, 10.78], [6.569, 7.898, 8.573], [5.704, 0.952, 7.614], [2.772, 10.179, 14.283], [9.609, 4.17, 9.962], [4.489, 0.259, 11.115], [7.184, 9.766, 6.025], [5.627, 4.313, 5.397], [6.888, 3.154, 7.281], [2.249, 1.421, 12.386], [9.786, 10.264, 5.922], [10.114, 6.482, 6.301], [3.222, 9.884, 6.243], [6.782, 3.162, 5.653], [0.539, 7.935, 10.103], [3.9, 7.952, 13.189], [4.653, 4.762, 6.662], [9.652, 3.538, 5.937], [5.647, 6.033, 10.24], [9.652, 6.03, 11.778], [3.261, 10.345, 7.795], [5.955, 2.657, 9.622], [6.007, 5.574, 11.731], [1.779, 6.92, 9.791], [2.039, 9.851, 10.066], [0.811, 9.306, 10.977], [9.175, 4.836, 8.559], [6.327, 1.685, 5.163], [5.993, 0.391, 6.09], [6.908, 10.136, 9.965], [3.335, 8.719, 14.514], [0.166, 2.249, 5.796], [3.303, 5.57, 6.238], [0.48, 3.776, 12.184], [5.41, 5.811, 7.628], [2.508, 6.942, 6.655], [8.776, 2.126, 13.807], [5.838, 2.768, 11.198], [7.681, 8.874, 9.278], [2.224, 7.022, 8.247], [3.272, 8.268, 6.162], [9.987, 6.098, 7.893], [8.67, 9.215, 6.453], [1.891, 0.118, 5.622], [8.364, 7.987, 10.473], [4.352, 3.371, 7.499], [6.61, 1.483, 11.888], [10.084, 5.055, 5.49], [0.534, 0.724, 6.325], [1.278, 5.436, 10.201], [1.067, 7.062, 5.943], [2.021, 7.917, 15.061], [6.598, 4.072, 11.745], [8.748, 9.251, 8.075], [8.274, 3.358, 5.081], [9.363, 3.619, 7.52], [5.638, 2.512, 8.088], [4.277, 2.781, 11.583], [6.073, 10.439, 11.346], [4.617, 5.679, 12.521], [0.04, 4.874, 11.071], [4.597, 10.316, 5.523], [0.81, 0.624, 7.954], [6.348, 6.304, 8.828], [3.35, 1.462, 11.212], [3.338, 6.691, 12.305], [2.168, 0.381, 8.844], [7.698, 5.417, 8.823], [6.405, 9.269, 12.341], [2.739, 1.676, 9.69], [0.186, 8.636, 14.076], [1.278, 1.205, 16.468], [7.436, 8.432, 20.082], [2.272, 0.393, 23.224], [2.13, 9.344, 19.421], [9.485, 2.226, 17.6], [4.021, 6.792, 23.656], [4.021, 9.599, 23.596], [7.52, 9.601, 23.604], [7.523, 1.542, 23.655], [4.022, 4.35, 23.602], [7.25, 3.246, 19.788], [6.158, 6.177, 18.413], [4.085, 3.204, 19.978], [9.262, 4.396, 21.648], [7.433, 9.305, 15.578], [9.27, 7.118, 21.84], [9.271, 0.396, 23.226], [5.77, 9.644, 21.643], [5.473, 3.555, 17.68], [2.396, 3.256, 17.904], [6.044, 9.707, 19.568], [0.549, 8.261, 20.064], [2.272, 5.644, 23.229], [4.681, 8.783, 15.417], [8.976, 8.041, 18.039], [9.26, 9.645, 21.642], [0.903, 5.12, 15.546], [7.519, 4.352, 23.61], [5.77, 4.396, 21.647], [5.773, 0.395, 23.228], [2.747, 0.733, 18.975], [5.678, 4.612, 19.494], [4.136, 8.629, 19.874], [4.021, 1.54, 23.654], [0.522, 2.981, 22.128], [2.592, 1.489, 14.952], [2.162, 4.558, 19.474], [2.269, 4.392, 21.646], [0.329, -0.03, 18.954], [4.023, 8.23, 22.125], [2.272, 1.866, 21.837], [5.772, 7.117, 21.843], [2.269, 9.641, 21.641], [5.769, -0.069, 16.259], [0.874, 1.806, 18.386], [0.519, 9.6, 23.594], [0.522, 6.792, 23.654], [10.318, -0.007, 14.336], [5.706, 8.867, 17.783], [0.522, 8.229, 22.124], [4.063, 1.238, 16.364], [7.522, 2.986, 22.131], [9.307, 9.21, 19.524], [7.523, 6.794, 23.657], [4.022, 2.981, 22.128], [0.746, 3.083, 19.946], [7.569, 2.005, 18.272], [0.523, 1.541, 23.653], [9.27, 5.646, 23.232], [5.774, 1.868, 21.842], [8.965, 8.116, 13.157], [4.459, 7.208, 18.117], [5.773, 5.645, 23.232], [9.272, 1.869, 21.84], [0.52, 4.35, 23.599], [6.261, 3.867, 14.538], [4.023, 2.1, 18.219], [5.712, 0.886, 18.366], [2.272, 7.115, 21.839], [7.95, 0.298, 19.206], [7.521, 8.235, 22.128], [5.628, 0.595, 14.338], [7.276, 1.492, 16.254], [3.285, 3.465, 14.649], [0.82, 2.492, 14.364], [8.198, 7.615, 16.361], [6.852, 6.63, 15.35], [2.477, 8.147, 17.822], [7.117, 6.576, 12.369], [6.362, 8.183, 14.008], [1.252, 8.724, 12.422], [3.717, 6.089, 16.558], [1.155, 5.78, 18.376], [10.226, -0.008, 11.184], [1.499, 6.65, 16.626], [10.132, 7.525, 15.75], [1.568, 4.318, 13.914], [0.063, 1.487, 12.573], [6.872, 2.074, 14.212], [3.87, 5.756, 19.462], [4.825, 4.527, 15.763], [2.065, 5.964, 12.949], [9.775, 1.571, 15.603]]}, "run_times": ["melt and quench of 2 cells with the learned potential PET-MAD, 64 runs (166 atoms): 2,500 to 6,075 s each on 4 vCPUs (AMD EPYC, Intel Xeon).", "r²SCAN relaxation, 127 runs (166 atoms): 131 to 1,155 s each on 16 vCPUs (AMD EPYC, Intel Xeon).", "HSE06 single point, 4 runs (166 atoms): 437 to 1,219 s each on 16 vCPUs (AMD EPYC, Intel Xeon)."]}